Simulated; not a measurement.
{"formula": "Na2SrAg2Sb2", "space_group": "R-3m", "property": "Bader charges", "method": {"name": "r²SCAN+rVV10, with Bader's analysis of the density", "program": "our DFT code", "known_error": "In our tests on over 100 crystals, our DFT code's and VASP's mean charges of an element differed by 0.01 e in the median, and by about 0.3 e at most, in perchlorates, where our DFT code's match a calculation with all the electrons."}, "notes": ["A Bader charge is not an oxidation state: in a salt it's usually smaller, and in an alloy it also counts how the atoms share the space.", "Our own script averages the atoms' charges, and gives any maximum of the density on a bond between two like atoms of a non-metal or metalloid to those atoms.", "The values leave out spin–orbit coupling.", "The remaining notes are on the crystal's structure and ground state.", "With spin–orbit coupling a gap in r²SCAN+rVV10 is usually too narrow, so it needn't be nearer the real one than the gap without."], "caution": "The crystal's structure or ground state is in some doubt; see the notes after the results.", "structure": {"cell": {"a": 4.822, "c": 27.226}, "sites": [["Na", "6c", 0, 0, 0.136], ["Sr", "3a", 0, 0, 0], ["Ag", "6c", 0, 0, 0.4124], ["Sb", "6c", 0, 0, 0.2556]], "relaxed_in": "r²SCAN+rVV10", "starting_structure": "a calculated one from the Alexandria database"}, "values": {"mean_charges_e": {"Na": 0.8, "Sr": 1.44, "Ag": -0.37, "Sb": -1.14}, "mean_basin_volumes_Å3": {"Na": 10.4, "Sr": 20.3, "Ag": 28.6, "Sb": 42.3}}, "ground_state": {"method": "r²SCAN+rVV10", "program": "our DFT code", "energy_above_hull_meV_per_atom": 13, "magnetic_order": "none"}, "notes_on_the_results": {"notes": ["The remaining notes are on the crystal's structure and ground state.", "In r²SCAN+rVV10, a gap as narrow as this crystal's is often half the real one, or less."]}, "run_times": {"this_property": ["Our DFT code, r²SCAN+rVV10 single point with Bader charges (7 atoms, 256 k-points): 22 s on 4 vCPUs (Intel Xeon)."]}}